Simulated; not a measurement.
{"formula": "C15H21Br3", "space_group": "R3", "property": "refractive index and optical absorption", "method": {"name": "r²SCAN+rVV10 by independent particles, moved to HSE06's gap, without excitons, local fields, phonons or spin–orbit coupling", "program": "dft", "known_error": "In our tests on three crystals of molecules or rare-gas atoms the refractive index was 6 to 9% too high, partly because their relaxed cells are denser than the measured ones."}, "notes": ["Local fields, which are strong in a molecule or a molecular ion, would lower the index most along its bonds, and can halve the birefringence.", "The onsets rest on HSE06's gap, which is too narrow in such crystals, and leave out excitons, which lower a real edge and so take back much of that error, or reverse it. In our two tests, that gap lay 0.3 and 0.4 eV above the measured edge of absorption.", "Coordinates of k are in the reciprocal axes of the conventional cell.", "The remaining notes are on the crystal's structure and ground state.", "In a crystal of molecules, the gap in r²SCAN+rVV10 was typically 35 to 45% narrower than by G₀W₀ in our tests."], "values": {"refractive_index_at_long_wavelengths": 1.76, "electronic_permittivity": 3.11, "refractive_index_at_589_nm": 1.81, "refractive_index_at_589_nm_by_polarisation": {"across c": 1.85, "along c": 1.73}, "birefringence_at_long_wavelengths": 0.092, "birefringence_at_589_nm": 0.119, "abbe_number": 21, "onset_of_direct_absorption_at_1_per_μm_eV": 4.52, "onset_above_band_gap_eV": 0.04, "onset_of_direct_absorption_at_10_per_μm_eV": 4.53, "direct_absorption_at_589_nm_per_μm": 0, "efficiency_of_an_ideal_solar_cell_0.5_μm_thick_by_direct_absorption_percent": 0.0}, "structure": {"cell": {"a": 16.324, "c": 5.176}, "sites": [["C", "9b", 0.0174, 0.0931, 0], ["C", "9b", 0.0357, 0.1917, 0.01], ["C", "9b", 0.0937, 0.0761, 0.9968], ["C", "9b", 0.1402, 0.7071, 0.9291], ["C", "9b", 0.1756, 0.7026, 0.658], ["H", "9b", 0.0194, 0.8041, 0.8781], ["H", "9b", 0.024, 0.8113, 0.3721], ["H", "9b", 0.103, 0.2415, 0.0961], ["H", "9b", 0.0783, 0.716, 0.9174], ["H", "9b", 0.1342, 0.4472, 0.7654], ["H", "9b", 0.195, 0.7662, 0.0394], ["H", "9b", 0.1957, 0.7685, 0.5556], ["Br", "9b", 0.0442, 0.2459, 0.6561]], "relaxed_in": "r²SCAN+rVV10", "starting_structure": "a measured one from the Crystallography Open Database"}, "ground_state": {"method": "r²SCAN+rVV10", "program": "dft", "energy_above_hull_meV_per_atom": 76, "magnetic_order": "none"}, "notes_on_the_results": {"notes": ["Every transition is moved up by 0.76 eV, which makes the least direct gap 4.52 eV, as in HSE06. The band gap in HSE06 is 4.48 eV, and without phonons nothing is absorbed between the two.", "The transition across r²SCAN+rVV10's least direct gap, at the zone-boundary point k = (0.5, 0, 0.5), is weak: its Kane energy 2|p|²/m is 0.96 eV, as a mean over polarisations (1.4 across c and 0.10 along c). The first transition at that point whose mean Kane energy is 1 eV or more lies 0.15 eV higher. But absorption is strong just above that gap, so the transition across the least direct gap doesn't describe the edge.", "Up to 12 eV, the mean ε₂, smoothed by 0.1 eV, has 5 peaks, of which the lowest in energy and the most prominent are 7.1 at 4.8 eV, 1.1 at 5.7 eV, 0.87 at 6.5 eV and 2.8 at 10.5 eV.", "The remaining notes are on the crystal's structure and ground state.", "Its volume ends 6% smaller than in the measured structure from which it began. The calculation leaves out thermal and zero-point expansion."]}, "run_times": {"this_property": ["HSE06 single point (39 atoms, 16 k-points): 17 s on 16 vCPUs (AMD EPYC).", "r²SCAN+rVV10 single point with independent-particle optics (39 atoms, 54 k-points, 147 bands, k·p interpolation between the k-points): 24 s on 16 vCPUs (AMD EPYC).", "r²SCAN+rVV10 single point with independent-particle optics (39 atoms, 54 k-points, 1 k-point for the optics, 60 empty bands): 24 s on 16 vCPUs (AMD EPYC).", "Together these used 17 vCPU-minutes."]}}